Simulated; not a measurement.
{"formula": "Sn2O3", "space_group": "C2/m", "property": "band gap", "method": {"name": "HSE06, without phonons or spin–orbit coupling, but for the values that name the coupling", "program": "dft", "known_error": "In our tests on 31 oxides and halides of Zn, Cd, Ga, In, Ge, Sn or Sb, HSE06's gap was nearly always narrower than the measured one, by 0.55 eV on average."}, "notes": ["HSE06's band edges were sought on its k-mesh, at points where the ground state's bands lie at or near their edges, and where its own levels pointed to a narrower gap. So a place that symmetry doesn't fix is usually taken from those bands, and is only rough.", "The change that spin–orbit coupling makes to the gap is from HSE06 made self-consistent with it.", "Coordinates of k are in the reciprocal axes of the conventional cell."], "caution": "The crystal's structure or ground state is in some doubt; see the notes after the results.", "values": {"band_gap_eV": 2.02, "gap_type": "indirect", "valence_top_at": "near k = (0.98, 0.4, −0.5)", "conduction_bottom_at": "near k = (0.68, 0, −0.46)", "least_direct_gap_eV": 2.62, "least_direct_gap_at": "near k = (0, 0.4, 0.5)", "band_gap_with_spin_orbit_eV": 2.01, "least_direct_gap_with_spin_orbit_eV": 2.61}, "structure": {"cell": {"a": 14.534, "b": 3.213, "c": 7.874, "beta": 121.63}, "sites": [["Sn", "4i", 0.1198, 0, 0.359], ["Sn", "4i", 0.3504, 0, 0.1784], ["O", "4i", 0.1342, 0, 0.6418], ["O", "4i", 0.1802, 0, 0.0165], ["O", "4i", 0.4898, 0, 0.7292]], "relaxed_in": "r²SCAN+rVV10", "starting_structure": "a calculated one from the Alexandria database"}, "ground_state": {"method": "r²SCAN+rVV10", "program": "dft", "energy_above_hull_meV_per_atom": 122, "band_gap_eV": 1.51, "band_gap_with_spin_orbit_eV": 1.51, "magnetic_order": "none"}, "notes_on_the_results": {"notes": ["The remaining notes are on the crystal's structure and ground state.", "Another structure of this formula, one from OQMD in space group R-3, lies 37 meV per atom below the crystal."]}, "run_times": {"this_property": ["HSE06 single point with band energies, 2 runs (10 atoms): 15 s (36 k-points, bands at 3 k-points) and 20 s (81 k-points, bands at 7 k-points) on 16 vCPUs (AMD EPYC).", "HSE06+SOC single point with band energies (10 atoms, 36 k-points, bands at 3 k-points): 76 s on 16 vCPUs (AMD EPYC).", "Together these used 30 vCPU-minutes."]}}